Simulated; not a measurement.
{"formula": "Mn3PSe8", "space_group": "R-3m", "property": "electric field gradients and quadrupole couplings", "method": {"name": "r²SCAN+rVV10", "program": "dft", "known_error": "In our tests on 74 crystals, none a known magnet or with a U, 83 quadrupole couplings lay typically 10% from the measured ones, but small ones can be far off, and in four salts with nearly degenerate d orbitals Fe's Mössbauer splittings were mostly 1.6 to 3 times too large."}, "notes": ["The gradients are for atoms at rest. Vzz is the tensor's principal value of largest size. A coupling is the size of eQVzz/h, for the isotope's tabulated quadrupole moment Q (Stone, IAEA, INDC(NDS)-0833, 2021). A site's number counts its element's sites in the structure's order.", "The gradients are those of the magnetic state, whose order, uneven filling of the orbitals or slight distortion can give a site a gradient or an asymmetry that the structure's symmetry forbids. Where it makes a site's atoms differ, the largest is given. An NQR line leaves out the hyperfine field of that order, which would split it.", "The remaining notes are on the crystal's structure and ground state.", "r²SCAN+rVV10 can choose the wrong magnetic order, or give one to a crystal that really has none."], "caution": "The crystal's structure or ground state is in some doubt; see the notes after the results.", "values": {"sites": {"Mn": {"Vzz_1e21_V_per_m2": -0.99, "asymmetry": 0.55, "Vzz_axis": "at right angles to c", "isotope": "55Mn", "quadrupole_coupling_size_MHz": 7.91, "highest_NQR_line_MHz": 2.26}, "P": {"Vzz_1e21_V_per_m2": 0.088, "asymmetry": 0.0}, "Se1": {"Vzz_1e21_V_per_m2": -2.0, "asymmetry": 0.0}, "Se2": {"Vzz_1e21_V_per_m2": 14.1, "asymmetry": 0.36}}}, "structure": {"cell": {"a": 7.059, "c": 17.889}, "sites": [["Mn", "9d", 0.5, 0, 0.5], ["P", "3b", 0, 0, 0.5], ["Se", "6c", 0, 0, 0.2451], ["Se", "18h", 0.1665, 0.8335, 0.0894]], "relaxed_in": "r²SCAN+rVV10", "starting_structure": "a guess, made by putting other elements into another crystal's structure, and relaxing or resizing it with learned potentials"}, "ground_state": {"method": "r²SCAN+rVV10", "program": "dft", "energy_above_hull_meV_per_atom": 34, "magnetic_order": "antiferromagnetic"}, "notes_on_the_results": {"notes": ["By Löwdin's projections, Mn's d orbitals hold 5.48 electrons, and dxy + dx²−y² − (dxz + dyz)/2 − dz² is −0.06, with z along the axis of Vzz. These counts move charge from anions to cations, so they compare only between sites with like neighbours, and to about 0.03 electron. A positive imbalance makes Vzz more positive, but uneven p orbitals, which aren't counted, often outweigh it.", "The remaining notes are on the crystal's structure and ground state.", "Calculated moments can open a gap as narrow as this crystal's in one that is really a metal, as r²SCAN's do in TaSe₂, though a real gap may also be wider."]}, "run_times": {"this_property": ["r²SCAN+rVV10 single point with electric field gradients, 2 runs (24 atoms, spin-polarised): 51 s (196 k-points) and 79 s (400 k-points) on 16 vCPUs (AMD EPYC).", "r²SCAN+rVV10 single point (24 atoms, 196 k-points, spin-polarised): 80 s on 16 vCPUs (AMD EPYC).", "Together these used 56 vCPU-minutes."]}}